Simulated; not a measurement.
{"formula": "Pb2Cu(OH)2Cl3", "space_group": "I4_1/acd", "property": "relaxed structure and formation energy", "method": {"name": "r²SCAN+rVV10", "program": "dft", "known_error": "On molecular and organic crystals with hydrogen in our tests, none with a Hubbard U, it put 14 formation energies 0.1 eV per atom below their measured enthalpies, and made volumes 5% too small, on average. Its competing phases and elements may have used any of our builds. Put on one zero, their energies agreed within 0.13 meV per atom in nine of ten, but about one magnetic run in fifty ended in another state."}, "notes": ["The values with spin–orbit coupling rest on a further run, with no atom moved. All the others leave it out. In our tests on four compounds of Pb, formation energies lay 0.12 eV per atom below measured enthalpies on average without the coupling, and 0.03 below with it.", "The hull is built from a list of measured and predicted phases of these elements, in the same method. Most of those were relaxed by a learned potential and then loosely by DFT, which in a few left the potential's cell as it was.", "In our tests the cohesive energies of 22 transition metals missed by 0.4 eV per atom on average, and a compound carries its elements' errors in proportion.", "Without spin–orbit coupling, which lowers free atoms of Tl, Pb, Bi and Po, the cohesive energy is too high.", "The formation energy leaves out zero-point energy, which matters with so much hydrogen.", "A label such as Cl1 counts that element's sites, in the structure's order.", "Our list of phases has no other structure of this formula, so none was compared.", "r²SCAN binds monovalent Cu in halides too weakly against divalent Cu and the metal, by 0.3 to 0.5 eV for each Cu atom in our tests against measurement. So it makes the real CuCl, CuBr and CuI unstable, and halides with less Cu too stable.", "r²SCAN+rVV10 puts Cu's and Ag's filled d levels too high, so such a compound's gap is typically 1 to 2 eV too narrow, and can close.", "With spin–orbit coupling a gap in r²SCAN+rVV10 is usually too narrow, so it needn't be nearer the real one than the gap without."], "caution": "Some of these results are doubtful; see the notes after them.", "structure": {"origin_choice": 2, "cell": {"a": 13.675, "c": 15.205}, "sites": [["Pb", "32g", 0.099, 0.1491, 0.4613], ["Cu", "16f", 0.3338, 0.5838, 0.125], ["O", "32g", 0.0705, 0.1796, 0.9432], ["H", "32g", 0.1138, 0.1382, 0.9775], ["Cl", "16e", 0.22, 0, 0.25], ["Cl", "32g", 0.0017, 0.0467, 0.1218]], "relaxed_in": "r²SCAN+rVV10", "before_relaxation": {"source": "a measured one from the Crystallography Open Database", "space_group": "I4_1/acd", "origin_choice": 2, "cell": {"a": 13.755, "c": 15.365}, "sites": [["Pb", "32g", 0.0979, 0.1502, 0.4608], ["Cu", "16f", 0.3341, 0.5841, 0.125], ["O", "32g", 0.0678, 0.1809, 0.9422], ["H", "32g", 0.1031, 0.146, 0.9752], ["Cl", "16e", 0.2219, 0, 0.25], ["Cl", "32g", 0.0006, 0.0462, 0.1204]]}}, "values": {"formation_energy_eV_per_atom": -1.199, "energy_above_hull_meV_per_atom": 13, "cohesive_energy_eV_per_atom": 3.66, "band_gap_eV": 2.01, "gap_is_direct": true, "least_direct_gap_eV": 2.01, "density_g_per_cm3": 5.78, "volume_Å3_per_atom": 17.77, "magnetic_order": "none", "formation_energy_with_spin_orbit_eV_per_atom": -1.137, "band_gap_with_spin_orbit_eV": 1.67, "least_direct_gap_with_spin_orbit_eV": 1.67, "dimensions_of_bonding": 1, "is_polar": false, "nearest_neighbours_Å": {"O–H": 0.97, "Cu–Cl": 2.31, "Pb–O": 2.37}, "neighbours": {"Pb": "3 O (1 at 2.37, 1 at 2.39 and 1 at 2.42 Å) and 5 Cl at 3.13 to 3.34 Å", "Cu": "4 Cl (2 at 2.31 and 2 at 2.34 Å) [CuCl₄ tetrahedron, angles 102 to 115°]", "O": "1 H at 0.97 Å and 3 Pb (1 at 2.37, 1 at 2.39 and 1 at 2.42 Å)", "H": "1 O at 0.97 Å, facing 1 Cl at 2.40 Å (O–H···Cl 155°)", "Cl1": "2 Cu at 2.34 Å (143° apart) and 2 Pb at 3.26 Å", "Cl2": "1 Cu at 2.31 Å and 4 Pb at 3.13 to 3.34 Å"}, "shortest_distances_of_other_pairs_Å": {"Pb–Cu": 3.57, "Pb–Pb": 3.79}, "lowest_mixture_of_other_formulas": [{"formula": "Pb(OH)Cl", "space_group": "C2/m", "share_of_atoms": 0.4, "formation_energy_eV_per_atom": -1.332, "structure_is_from": "the Materials Project"}, {"formula": "PbCl2", "space_group": "Pnma", "share_of_atoms": 0.3, "formation_energy_eV_per_atom": -1.464, "structure_is_from": "the Materials Project"}, {"formula": "H2O", "space_group": "R-3", "share_of_atoms": 0.15, "formation_energy_eV_per_atom": -1.067, "structure_is_from": "the Materials Project"}, {"formula": "CuO", "space_group": "C2/c", "share_of_atoms": 0.1, "formation_energy_eV_per_atom": -0.803, "structure_is_from": "the Materials Project"}, {"formula": "Cu", "share_of_atoms": 0.05}], "energy_above_that_mixture_meV_per_atom": 13}, "measured": ["Measured at an unlisted temperature: a = 13.755 Å and c = 15.365 Å (Xue et al., Dalton Transactions, 2017; COD 7042528). The relaxed volume is 2.2% smaller. In the measured cell, the relaxed fractional coordinates put every atom but H within 0.05 Å of its measured place, and every H within 0.19 Å. A measured place of H is often rough, above all where it was found with X-rays, which hardly see H and put it too near the atom that it is bonded to.", "Measured: volume 18.17 Å³/atom (293 K, diffraction)."], "notes_on_the_results": {"notes": ["DFT reaches this structure both by itself and after a learned potential has taken the relaxation's first steps. No distortion of lower symmetry was looked for, except any that an order of spins or orbitals brings, so the crystal may be unstable against one.", "Through its 3 O and 5 Cl, Pb shares faces with 3 Pb, edges with 3 Pb and 1 Cu, and corners with 4 Pb and 4 Cu. Through its 4 Cl, Cu shares edges with 2 Pb, and corners with 8 Pb and 2 Cu (Cu–Cl–Cu 143°).", "The strongest bonds, judged by their lengths, form chains and separate Pb₄O₄H₄ groups, and the shortest contact between those is H–Cl at 2.40 Å. Between atoms other than H it is Pb–Cl at 3.13 Å.", "The formation energy is relative to fcc Pb, fcc Cu, O₂ molecules, H₂ molecules and Cl₂ molecules.", "The relaxed crystal is itself among the listed phases, and the Materials Project or the COD lists a sample in its space group.", "No moments survive from a start with parallel spins.", "The band gap is direct, at Γ.", "Its band edges weren't searched for again with spin–orbit coupling, so its gap with that may be too wide."]}, "run_times": {"relaxation_and_ground_state": ["The learned potential PET-MAD, first guess at the structure, which DFT may not use (80 atoms): 21 s on 4 vCPUs (AMD EPYC).", "r²SCAN+rVV10 single point, 2 runs (80 atoms, 2×2×2 k-mesh, spin-polarised): 35 to 39 s each on 16 vCPUs (Intel Xeon).", "r²SCAN+rVV10 single point (80 atoms, 4 k-points): 54 s on 4 vCPUs (Intel Xeon).", "r²SCAN+rVV10 relaxation, 4 runs (80 atoms): from 42 s (3×3×3 k-mesh, 2 steps) to 56 s (2×2×2 k-mesh, 9 steps) on 16 vCPUs, summing to 3.4 min.", "r²SCAN+rVV10 single point with band energies, 2 runs (80 atoms, 2×2×2 k-mesh): 35 s (bands at 3 k-points) and 64 s (bands at 28 k-points) on 16 vCPUs (Intel Xeon).", "r²SCAN+rVV10+SOC single point with band energies (80 atoms, 4 k-points, bands at 9 k-points): 2.0 min on 16 vCPUs (Intel Xeon).", "Together these used 2.3 vCPU-hours."]}}